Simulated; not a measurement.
{"formula": "AgAsO2", "space_group": "C2", "property": "effective masses", "method": {"name": "r²SCAN without spin–orbit coupling or phonons, as the bare bands' conductivity masses, averaged over each edge's carriers at 300 K", "program": "The DFT code and BoltzTraP2 26.3.1", "known_error": "In our tests against HSE06 with spin–orbit coupling, r²SCAN's mean masses were 8% off for the electrons of 12 semiconductors and 13% off for the holes of nine, which were mostly too light."}, "notes": ["A carrier's mass is the harmonic mean over directions.", "The distance to the next band is the least at one k-point, among the states within 0.1 eV of the edge.", "Coordinates of k are in the reciprocal axes of the conventional cell.", "The remaining notes are on the crystal's structure and ground state.", "r²SCAN puts Cu's and Ag's filled d levels too high, so such a compound's gap is typically 0.8 to 1.5 eV too narrow, and can close."], "structure": {"cell": {"a": 9.373, "b": 4.515, "c": 6.743, "beta": 110.75}, "sites": [["Ag", "4c", 0.1142, 0, 0.3272], ["As", "4c", 0.1657, 0.9406, 0.8324], ["O", "4c", 0.2131, 0.5579, 0.9033], ["O", "4c", 0.2255, 0.4964, 0.3197]], "relaxed_in": "r²SCAN", "starting_structure": "a calculated one from the Materials Project"}, "values": {"electron_mass_mₑ": 1.5, "electron_masses_by_direction_mₑ": {"at 4° from the normal to the ab plane": 1.2, "at 4° from a": 1.5, "along b": 2.0}, "electron_density_of_states_mass_mₑ": 2.5, "effective_density_of_conduction_states_at_300_K_per_cm3": 1e+20, "conduction_bottom_at": "near k = (0.58, 0, 0.2)", "distance_to_the_next_conduction_band_eV": 0.55, "hole_mass_mₑ": 1.9, "hole_masses_by_direction_mₑ": {"at 5° from a": 1.1, "along b": 1.7, "at 5° from the normal to the ab plane": 7.3}, "hole_density_of_states_mass_mₑ": 3.1, "effective_density_of_valence_states_at_300_K_per_cm3": 1.4e+20, "valence_top_at": "zone-boundary point k = (1, 0, −0.5)", "distance_to_the_next_valence_band_eV": 0.52}, "ground_state": {"method": "r²SCAN", "program": "dft", "energy_above_hull_meV_per_atom": 53, "magnetic_order": "none"}, "run_times": {"this_property": ["r²SCAN single point with band energies, 2 runs (8 atoms, 72 k-points): 11 s (bands at 2 k-points) and 25 s (bands at 113 k-points) on 4 vCPUs (AMD EPYC).", "r²SCAN single point with band energies, 4 runs (8 atoms, 72 k-points): from 10 s (bands at 257 k-points) to 14 s (bands at 320 k-points) on 16 vCPUs (AMD EPYC), summing to 50 s.", "BoltzTraP2, band interpolation and Boltzmann transport (8 atoms, 3 bands, 628 irreducible k-points): 11 s on 4 vCPUs (AMD EPYC).", "Together these used 16 vCPU-minutes."]}}